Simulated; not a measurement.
{"formula": "MgIn(BO3)2", "space_group": "R-3", "property": "magnetic ordering temperature, exchange couplings and magnons", "method": {"name": "r²SCAN linear response, with a classical Monte Carlo", "program": "The DFT code and UppASD 6.0.2"}, "notes": ["These values belong to the calculated collinear order, which may well not be the real one, and another order would have others.", "The spins are turned slightly, with all the electrons free to relax, and the energy is mapped on E = −Σ J e·e over pairs of unit vectors, so a positive J favours parallel spins.", "The Curie–Weiss temperature is much rougher than an ordering temperature, and can have the wrong sign where couplings compete.", "A coupling's neighbours are the number of such pairs that an atom of its first site has, on average.", "The remaining notes are on the crystal's structure and ground state.", "r²SCAN can give a metal moments that are too large, or that the real one lacks, and can choose the wrong order."], "caution": "Some of these results are doubtful; see the notes after them.", "values": {"curie_temperature_K": 103, "mean_field_temperature_K": 146, "curie_weiss_temperature_K": 146, "model_keeps_the_order": true, "magnon_bandwidth_meV": 664, "spin_wave_stiffness_meV_Å2": 498, "exchange_stiffness_pJ_per_m": 2.0, "mean_spins_with_what_they_induce_μB": {"O": 0.17}, "chief_couplings": [{"pair": "O–O", "distance_Å": 2.37, "neighbours": 2, "J_meV": 9.2}, {"pair": "O–O", "distance_Å": 2.9, "neighbours": 2, "J_meV": 1.8}, {"pair": "O–O", "distance_Å": 2.92, "neighbours": 1, "J_meV": 2.5}, {"pair": "O–O", "distance_Å": 2.94, "neighbours": 1, "J_meV": 1.9}, {"pair": "O–O", "distance_Å": 3.01, "neighbours": 2, "J_meV": 2.2}, {"pair": "O–O", "distance_Å": 3.04, "neighbours": 2, "J_meV": -0.29}, {"pair": "O–O", "distance_Å": 4.34, "neighbours": 1, "J_meV": 1.1}, {"pair": "O–O", "distance_Å": 4.76, "neighbours": 2, "J_meV": 1.4}, {"pair": "O–O", "distance_Å": 4.76, "neighbours": 6, "J_meV": -0.1}]}, "structure": {"cell": {"a": 4.757, "c": 15.379}, "sites": [["Mg", "3a", 0, 0, 0], ["In", "3b", 0, 0, 0.5], ["B", "6c", 0, 0, 0.2512], ["O", "18f", 0.0096, 0.2923, 0.749]], "relaxed_in": "r²SCAN", "starting_structure": "a calculated one from the Alexandria database"}, "ground_state": {"method": "r²SCAN", "program": "dft", "energy_above_hull_meV_per_atom": 119, "magnetic_order": "ferromagnetic", "kind_of_order_is_decided_in_this_method": false}, "notes_on_the_results": {"notes": ["No d or f shell in it has a moment of over 0.25 μB, so the model takes the atoms with the largest moments for its spins. Such moments needn't act as rigid spins, so its temperatures may be far off.", "An oxide or a halide without a gap is often a false metal, whose couplings can be far from the real crystal's.", "In this calculation it is a metal.", "All of one atom's couplings add up to: O +37.6 meV. The model fades them out between 12 and 24 Å, and each sum is of the faded ones, though the chief couplings are given whole.", "In the model this order is stable against every small turn, so no spiral, canting or other order lies lower.", "Moments this small change their size as they turn, which the model leaves out, so the temperatures may be wrong by a factor of two or more.", "The magnons are from linear spin-wave theory without anisotropy. Their stiffness is the geometric mean of three principal values that run from 210 to 770 meV Å². The higher magnons would be broadened by the electrons' spin flips. The model holds these small moments at a fixed size, so its magnons may be far off.", "The response is on a k-mesh of 1,024 points, with a smearing of 0.1 eV.", "A metal's distant couplings converge slowly. In our test on 142 metals of up to 16 atoms, by the force theorem, a k-mesh 1.5 times as fine, with the couplings faded out by 36 Å, changed the mean-field temperature by a median 1%. It changed those stiffnesses and magnon speeds that we would give as values by a median 3%, and one in ten by over 14%, and it reversed the order's stability against small turns in 9 of the metals.", "The remaining notes are on the crystal's structure and ground state.", "The magnetic order is undecided, since a rougher run with opposed spins, which are slight within the atomic spheres, ended near or below parallel spins and wasn't followed up.", "The crystal's carriers and moments are those of holes in its anions' p bands. A functional without exact exchange spreads such holes too far, and so can a hybrid on the same symmetric structure. A real crystal would probably trap them, on single anions or in bonds between two, and not be a magnetic metal."]}, "run_times": {"this_property": ["r²SCAN single point with exchange couplings (10 atoms, 1,024 k-points, spin-polarised): 6.0 min on 8 vCPUs (Intel Xeon).", "UppASD, classical Heisenberg Monte Carlo temperature scan with the model's ground state and spin waves (6 spins and 10,395 couplings per cell, supercells of some thousands of spins): 6.4 min on 2 vCPUs (AMD EPYC).", "Together these used 61 vCPU-minutes."]}}